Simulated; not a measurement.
{"formula": "La3Ag8Zn3", "space_group": "C2/m", "property": "Bader charges", "method": {"name": "r²SCAN, with Bader's analysis of the density", "program": "our DFT code", "known_error": "In our tests on over 100 crystals, our DFT code's and VASP's mean charges of an element differed by 0.01 e in the median, and by about 0.3 e at most, in perchlorates, where our DFT code's match a calculation with all the electrons."}, "notes": ["Sites are numbered by element in the order of the structure's list, and are given only where an element's atoms differ by 0.05 e or more.", "A Bader charge is not an oxidation state: in a salt it's usually smaller, and in an alloy it also counts how the atoms share the space.", "Our own script averages the atoms' charges, and gives any maximum of the density on a bond between two like atoms of a non-metal or metalloid to those atoms.", "Electrons between the atoms, as in an electride, count as an atom's unless the density has a maximum there."], "structure": {"cell": {"a": 16.333, "b": 4.703, "c": 9.28, "beta": 123.66}, "sites": [["La", "2a", 0, 0, 0], ["La", "4i", 0.2954, 0, 0.2954], ["Ag", "4i", 0.1254, 0, 0.8349], ["Ag", "4i", 0.132, 0, 0.4158], ["Ag", "4i", 0.3375, 0, 0.9721], ["Ag", "4i", 0.4969, 0, 0.6804], ["Zn", "2c", 0, 0, 0.5], ["Zn", "4i", 0.334, 0, 0.6846]], "relaxed_in": "r²SCAN", "starting_structure": "a calculated one from the Alexandria database"}, "values": {"mean_charges_e": {"La": 1.51, "Ag": -0.54, "Zn": -0.07}, "charges_of_unlike_sites_e": {"La1": 1.55, "La2": 1.49, "Ag1": -0.51, "Ag2": -0.66, "Ag3": -0.61, "Ag4": -0.38, "Zn1": 0.09, "Zn2": -0.14}, "mean_basin_volumes_Å3": {"La": 23.0, "Ag": 22.0, "Zn": 17.2}}, "ground_state": {"method": "r²SCAN", "program": "our DFT code", "energy_above_hull_meV_per_atom": 25, "magnetic_order": "none"}, "run_times": {"this_property": ["Our DFT code, r²SCAN single point with Bader charges (14 atoms, 324 k-points): 24 s on 16 vCPUs (AMD EPYC)."]}}